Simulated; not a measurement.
{"material": "amorphous B₀.₈Ta₀.₂O₁.₇ on GaN", "family": "amorphous insulators on GaN and silicon carbide", "design": {"channel": "GaN", "host": "B", "guest": "Ta", "share": 0.2, "nitrogen": 0}, "what": "one periodic stack of amorphous B₀.₈Ta₀.₂O₁.₇ and GaN(0001), with two interfaces", "formula": "Ga120Ta9B37H18N120O87", "method": "Quenched from the melt with the learned potential PET-MAD, and partly relaxed in r²SCAN with the channel's inner planes held. The barriers use this stack's line-up, HSE06 edges for the channel, and dielectric-dependent PBE0 edges for the vibrating glass. The channel is two mirrored halves, whose backs are capped with hydrogen and face each other across a gap.", "check_against_measurements": {"summary": "Barriers for holes were compared with 18 photoemission values from three groups, mostly of simple oxides on GaN. A change of insulator within one group's values was 0.63 eV off, against 1.03 eV for predicting no change, but among the metal oxides alone it was hardly better than predicting no change. Barriers for electrons failed the same check (1.6 eV off, no better than no change), and oxynitrides, the interface's own dipole and the other properties are unchecked.", "properties": {"barrier for holes": {"bar": "missed, with an error in a change of 0.63 eV, where 0.5 was allowed and predicting no change gives 1.03", "least_change_taken_as_resolved": "0.65 eV"}}, "failed": {"barrier for electrons": "an error in a change of 1.63 eV, against a bar of 0.50 and 1.60 for predicting no change"}}, "known_limit": "Against 12 measured cases on GaN and SiC, ten of this method's conduction edges were within about 0.8 eV, as often high as low. MgO's was about 3 eV too low, and that of an oxide of Al and Ti 1.5 eV too high. So a change in the barrier for electrons between insulators was no better than predicting none.", "caveats": ["By our own rule, a cell is partly crystallised if its cations' strongest Bragg peak is over half a perfect crystal's. Glassy ones have 0.15 to 0.4 of it, and some lie between.", "The hybrid's gaps of these glasses can miss those of real films by about 2 eV either way. Silica's is 9.9 eV against a measured 8.9 (Afanas'ev and Stesmans, 2000), and MgO's barriers on GaN are 2.3 eV for holes and 0.1 for electrons, against a measured 1.2 and 2.8 (Supardan and colleagues, 2019)."], "quench_ps": 13.8, "partly_crystallised": false, "strongest_bragg_peak_of_the_cations": 0.155, "barriers_ev": {"electrons": 2.02, "holes": 2.353}, "r2scan_gap_at_one_k_point_ev": 2.385, "largest_force_left_ev_angstrom": 0.89, "structure_from_learned_potential": {"lattice_angstrom": [[9.567, 5.524, 0.0], [-9.567, 5.524, 0.0], [0.0, 0.0, 47.995]], "sites_fractional": [["Ga", 0.9975, 0.5064, 0.5869], ["Ga", 0.1693, 0.8343, 0.5865], ["Ga", 0.9957, 0.9983, 0.5841], ["Ga", 0.1662, 0.3362, 0.5836], ["Ga", 0.3331, 0.6674, 0.5832], ["Ga", 0.3328, 0.1671, 0.5775], ["Ga", 0.4939, 0.4981, 0.5854], ["Ga", 0.6604, 0.8304, 0.5832], ["Ga", 0.4965, 0.9991, 0.5836], ["Ga", 0.6706, 0.3293, 0.5855], ["Ga", 0.8255, 0.6611, 0.5837], ["Ga", 0.8272, 0.165, 0.5866], ["N", 0.1658, 0.6678, 0.5716], ["N", 0.3299, 0.0001, 0.5697], ["N", 0.1636, 0.1652, 0.5707], ["N", 0.3313, 0.5, 0.5698], ["N", 0.4976, 0.8344, 0.5698], ["N", 0.5031, 0.3339, 0.572], ["N", 0.6595, 0.663, 0.5705], ["N", 0.8295, 0.9994, 0.5717], ["N", 0.6639, 0.1622, 0.5703], ["N", 0.8307, 0.4975, 0.5708], ["N", 0.9984, 0.8307, 0.573], ["N", 0.9958, 0.3347, 0.5733], ["Ga", 0.1662, 0.6664, 0.5311], ["Ga", 0.333, 0.9982, 0.5295], ["Ga", 0.1649, 0.1665, 0.5296], ["Ga", 0.3337, 0.5005, 0.5301], ["Ga", 0.4997, 0.8334, 0.53], ["Ga", 0.503, 0.3356, 0.5303], ["Ga", 0.6655, 0.6661, 0.5304], ["Ga", 0.8321, 0.0004, 0.5308], ["Ga", 0.6666, 0.1659, 0.5305], ["Ga", 0.8335, 0.4993, 0.5307], ["Ga", 0.0003, 0.8326, 0.5314], ["Ga", 0.9985, 0.3339, 0.5317], ["N", 0.0, 0.5, 0.5171], ["N", 0.1667, 0.8333, 0.5171], ["N", 0.0, 0.0, 0.5171], ["N", 0.1667, 0.3333, 0.5171], ["N", 0.3333, 0.6667, 0.5171], ["N", 0.3333, 0.1667, 0.5171], ["N", 0.5, 0.5, 0.5171], ["N", 0.6667, 0.8333, 0.5171], ["N", 0.5, 0.0, 0.5171], ["N", 0.6667, 0.3333, 0.5171], ["N", 0.8333, 0.6667, 0.5171], ["N", 0.8333, 0.1667, 0.5171], ["Ga", 0.0, 0.5, 0.4764], ["Ga", 0.1667, 0.8333, 0.4764], ["Ga", 0.0, 0.0, 0.4764], ["Ga", 0.1667, 0.3333, 0.4764], ["Ga", 0.3333, 0.6667, 0.4764], ["Ga", 0.3333, 0.1667, 0.4764], ["Ga", 0.5, 0.5, 0.4764], ["Ga", 0.6667, 0.8333, 0.4764], ["Ga", 0.5, 0.0, 0.4764], ["Ga", 0.6667, 0.3333, 0.4764], ["Ga", 0.8333, 0.6667, 0.4764], ["Ga", 0.8333, 0.1667, 0.4764], ["N", 0.1667, 0.6667, 0.463], ["N", 0.3333, 1.0, 0.463], ["N", 0.1667, 0.1667, 0.463], ["N", 0.3333, 0.5, 0.463], ["N", 0.5, 0.8333, 0.463], ["N", 0.5, 0.3333, 0.463], ["N", 0.6667, 0.6667, 0.463], ["N", 0.8333, 1.0, 0.463], ["N", 0.6667, 0.1667, 0.463], ["N", 0.8333, 0.5, 0.463], ["N", 0.0, 0.8333, 0.463], ["N", 1.0, 0.3333, 0.463], ["Ga", 0.1667, 0.6667, 0.4223], ["Ga", 0.3333, 1.0, 0.4223], ["Ga", 0.1667, 0.1667, 0.4223], ["Ga", 0.3333, 0.5, 0.4223], ["Ga", 0.5, 0.8333, 0.4223], ["Ga", 0.5, 0.3333, 0.4223], ["Ga", 0.6667, 0.6667, 0.4223], ["Ga", 0.8333, 1.0, 0.4223], ["Ga", 0.6667, 0.1667, 0.4223], ["Ga", 0.8333, 0.5, 0.4223], ["Ga", 0.0, 0.8333, 0.4223], ["Ga", 1.0, 0.3333, 0.4223], ["N", 0.0, 0.5, 0.4089], ["N", 0.1667, 0.8333, 0.4089], ["N", 0.0, 0.0, 0.4089], ["N", 0.1667, 0.3333, 0.4089], ["N", 0.3333, 0.6667, 0.4089], ["N", 0.3333, 0.1667, 0.4089], ["N", 0.5, 0.5, 0.4089], ["N", 0.6667, 0.8333, 0.4089], ["N", 0.5, 0.0, 0.4089], ["N", 0.6667, 0.3333, 0.4089], ["N", 0.8333, 0.6667, 0.4089], ["N", 0.8333, 0.1667, 0.4089], ["Ga", 0.0, 0.5, 0.3681], ["Ga", 0.1667, 0.8333, 0.3681], ["Ga", 0.0, 0.0, 0.3681], ["Ga", 0.1667, 0.3333, 0.3681], ["Ga", 0.3333, 0.6667, 0.3681], ["Ga", 0.3333, 0.1667, 0.3681], ["Ga", 0.5, 0.5, 0.3681], ["Ga", 0.6667, 0.8333, 0.3681], ["Ga", 0.5, 0.0, 0.3681], ["Ga", 0.6667, 0.3333, 0.3681], ["Ga", 0.8333, 0.6667, 0.3681], ["Ga", 0.8333, 0.1667, 0.3681], ["N", 0.1667, 0.6667, 0.3548], ["N", 0.3333, 1.0, 0.3548], ["N", 0.1667, 0.1667, 0.3548], ["N", 0.3333, 0.5, 0.3548], ["N", 0.5, 0.8333, 0.3548], ["N", 0.5, 0.3333, 0.3548], ["N", 0.6667, 0.6667, 0.3548], ["N", 0.8333, 1.0, 0.3548], ["N", 0.6667, 0.1667, 0.3548], ["N", 0.8333, 0.5, 0.3548], ["N", 0.0, 0.8333, 0.3548], ["N", 1.0, 0.3333, 0.3548], ["H", 0.3333, 1.0, 0.3336], ["H", 0.1667, 0.1667, 0.3336], ["H", 0.3333, 0.5, 0.3336], ["H", 0.5, 0.8333, 0.3336], ["H", 0.6667, 0.6667, 0.3336], ["H", 0.6667, 0.1667, 0.3336], ["H", 0.8333, 0.5, 0.3336], ["H", 0.0, 0.8333, 0.3336], ["H", 1.0, 0.3333, 0.3336], ["Ga", 0.0011, 0.4972, 0.0], ["Ga", 0.1632, 0.8305, 0.0002], ["Ga", 0.0017, 0.0029, 0.0004], ["Ga", 0.1667, 0.3326, 0.0014], ["Ga", 0.3314, 0.6632, 0.0015], ["Ga", 0.3394, 0.1678, 0.9992], ["Ga", 0.4977, 0.5008, 0.9998], ["Ga", 0.6714, 0.8327, 0.0003], ["Ga", 0.5034, 0.9953, 0.9987], ["Ga", 0.6615, 0.3293, 0.9992], ["Ga", 0.837, 0.6695, 0.0009], ["Ga", 0.8341, 0.1685, 0.0037], ["N", 0.1662, 0.6664, 0.0141], ["N", 0.3351, 0.9961, 0.012], ["N", 0.1705, 0.1661, 0.0123], ["N", 0.3338, 0.4991, 0.0149], ["N", 0.5017, 0.8282, 0.0129], ["N", 0.5004, 0.3368, 0.0137], ["N", 0.6682, 0.6638, 0.0135], ["N", 0.834, 0.0007, 0.0145], ["N", 0.6629, 0.1644, 0.0139], ["N", 0.8329, 0.4985, 0.0112], ["N", 0.0004, 0.8354, 0.0145], ["N", 0.001, 0.3338, 0.0155], ["Ga", 0.1666, 0.6667, 0.0542], ["Ga", 0.3338, 0.9993, 0.0532], ["Ga", 0.1675, 0.1666, 0.0536], ["Ga", 0.3338, 0.5, 0.0546], ["Ga", 0.5004, 0.8328, 0.0538], ["Ga", 0.5, 0.3342, 0.0538], ["Ga", 0.6665, 0.6658, 0.054], ["Ga", 0.8335, 0.9997, 0.0546], ["Ga", 0.6653, 0.1662, 0.0541], ["Ga", 0.8333, 0.4995, 0.0533], ["Ga", 0.0003, 0.8338, 0.0545], ["Ga", 0.0008, 0.3341, 0.055], ["N", 0.0, 0.5, 0.0674], ["N", 0.1667, 0.8333, 0.0674], ["N", 0.0, 0.0, 0.0674], ["N", 0.1667, 0.3333, 0.0674], ["N", 0.3333, 0.6667, 0.0674], ["N", 0.3333, 0.1667, 0.0674], ["N", 0.5, 0.5, 0.0674], ["N", 0.6667, 0.8333, 0.0674], ["N", 0.5, 0.0, 0.0674], ["N", 0.6667, 0.3333, 0.0674], ["N", 0.8333, 0.6667, 0.0674], ["N", 0.8333, 0.1667, 0.0674], ["Ga", 0.0, 0.5, 0.1082], ["Ga", 0.1667, 0.8333, 0.1082], ["Ga", 0.0, 0.0, 0.1082], ["Ga", 0.1667, 0.3333, 0.1082], ["Ga", 0.3333, 0.6667, 0.1082], ["Ga", 0.3333, 0.1667, 0.1082], ["Ga", 0.5, 0.5, 0.1082], ["Ga", 0.6667, 0.8333, 0.1082], ["Ga", 0.5, 0.0, 0.1082], ["Ga", 0.6667, 0.3333, 0.1082], ["Ga", 0.8333, 0.6667, 0.1082], ["Ga", 0.8333, 0.1667, 0.1082], ["N", 0.1667, 0.6667, 0.1216], ["N", 0.3333, 1.0, 0.1216], ["N", 0.1667, 0.1667, 0.1216], ["N", 0.3333, 0.5, 0.1216], ["N", 0.5, 0.8333, 0.1216], ["N", 0.5, 0.3333, 0.1216], ["N", 0.6667, 0.6667, 0.1216], ["N", 0.8333, 1.0, 0.1216], ["N", 0.6667, 0.1667, 0.1216], ["N", 0.8333, 0.5, 0.1216], ["N", 0.0, 0.8333, 0.1216], ["N", 1.0, 0.3333, 0.1216], ["Ga", 0.1667, 0.6667, 0.1623], ["Ga", 0.3333, 1.0, 0.1623], ["Ga", 0.1667, 0.1667, 0.1623], ["Ga", 0.3333, 0.5, 0.1623], ["Ga", 0.5, 0.8333, 0.1623], ["Ga", 0.5, 0.3333, 0.1623], ["Ga", 0.6667, 0.6667, 0.1623], ["Ga", 0.8333, 1.0, 0.1623], ["Ga", 0.6667, 0.1667, 0.1623], ["Ga", 0.8333, 0.5, 0.1623], ["Ga", 0.0, 0.8333, 0.1623], ["Ga", 1.0, 0.3333, 0.1623], ["N", 0.0, 0.5, 0.1757], ["N", 0.1667, 0.8333, 0.1757], ["N", 0.0, 0.0, 0.1757], ["N", 0.1667, 0.3333, 0.1757], ["N", 0.3333, 0.6667, 0.1757], ["N", 0.3333, 0.1667, 0.1757], ["N", 0.5, 0.5, 0.1757], ["N", 0.6667, 0.8333, 0.1757], ["N", 0.5, 0.0, 0.1757], ["N", 0.6667, 0.3333, 0.1757], ["N", 0.8333, 0.6667, 0.1757], ["N", 0.8333, 0.1667, 0.1757], ["Ga", 0.0, 0.5, 0.2165], ["Ga", 0.1667, 0.8333, 0.2165], ["Ga", 0.0, 0.0, 0.2165], ["Ga", 0.1667, 0.3333, 0.2165], ["Ga", 0.3333, 0.6667, 0.2165], ["Ga", 0.3333, 0.1667, 0.2165], ["Ga", 0.5, 0.5, 0.2165], ["Ga", 0.6667, 0.8333, 0.2165], ["Ga", 0.5, 0.0, 0.2165], ["Ga", 0.6667, 0.3333, 0.2165], ["Ga", 0.8333, 0.6667, 0.2165], ["Ga", 0.8333, 0.1667, 0.2165], ["N", 0.1667, 0.6667, 0.2298], ["N", 0.3333, 1.0, 0.2298], ["N", 0.1667, 0.1667, 0.2298], ["N", 0.3333, 0.5, 0.2298], ["N", 0.5, 0.8333, 0.2298], ["N", 0.5, 0.3333, 0.2298], ["N", 0.6667, 0.6667, 0.2298], ["N", 0.8333, 1.0, 0.2298], ["N", 0.6667, 0.1667, 0.2298], ["N", 0.8333, 0.5, 0.2298], ["N", 0.0, 0.8333, 0.2298], ["N", 1.0, 0.3333, 0.2298], ["H", 0.3333, 1.0, 0.251], ["H", 0.1667, 0.1667, 0.251], ["H", 0.3333, 0.5, 0.251], ["H", 0.5, 0.8333, 0.251], ["H", 0.6667, 0.6667, 0.251], ["H", 0.6667, 0.1667, 0.251], ["H", 0.8333, 0.5, 0.251], ["H", 0.0, 0.8333, 0.251], ["H", 1.0, 0.3333, 0.251], ["O", 0.5373, 0.3257, 0.8901], ["O", 0.2107, 0.9348, 0.7847], ["O", 0.6143, 0.5283, 0.8624], ["O", 0.0061, 0.9624, 0.6796], ["B", 0.1787, 0.2166, 0.8095], ["O", 0.7361, 0.7275, 0.6586], ["B", 0.9831, 0.8188, 0.7375], ["O", 0.3567, 0.0526, 0.746], ["O", 0.5695, 0.5064, 0.6922], ["O", 0.0395, 0.4943, 0.9625], ["B", 0.9246, 0.5953, 0.8283], ["O", 0.0852, 0.3946, 0.7429], ["Ta", 0.4872, 0.201, 0.7245], ["O", 0.9999, 0.5656, 0.6228], ["Ta", 0.839, 0.1857, 0.929], ["O", 0.0771, 0.6003, 0.8972], ["O", 0.2172, 0.8693, 0.6231], ["O", 0.8155, 0.2488, 0.8361], ["Ta", 0.0639, 0.4219, 0.8981], ["B", 0.9342, 0.2794, 0.6787], ["O", 0.2882, 0.3328, 0.7967], ["O", 0.9671, 0.9753, 0.9625], ["O", 0.445, 0.4564, 0.6223], ["O", 0.6167, 0.7963, 0.6209], ["O", 0.9983, 0.7391, 0.9201], ["B", 0.6751, 0.4813, 0.6872], ["O", 0.2007, 0.4867, 0.8065], ["O", 0.4938, 0.7878, 0.9298], ["B", 0.5661, 0.9251, 0.9392], ["O", 0.922, 0.7775, 0.712], ["B", 0.1172, 0.2881, 0.7373], ["O", 0.8726, 0.7282, 0.9606], ["B", 0.7156, 0.2063, 0.6357], ["O", 0.248, 0.4971, 0.9135], ["O", 0.0711, 0.3861, 0.8617], ["B", 0.5041, 0.845, 0.816], ["O", 0.3711, 0.5716, 0.7114], ["O", 0.7671, 0.6136, 0.6191], ["O", 0.3978, 0.2402, 0.6976], ["O", 0.7018, 0.9804, 0.8615], ["O", 0.7918, 0.5289, 0.8174], ["B", 0.5884, 0.3949, 0.8659], ["O", 0.4254, 0.7424, 0.7466], ["O", 0.5817, 0.3543, 0.797], ["O", 0.9516, 0.5421, 0.7026], ["O", 0.003, 0.5338, 0.8261], ["O", 0.5951, 0.1285, 0.7101], ["B", 0.6586, 0.795, 0.655], ["O", 0.0672, 0.2213, 0.82], ["B", 0.0072, 0.7575, 0.948], ["B", 0.3145, 0.399, 0.6332], ["B", 0.8097, 0.6098, 0.7588], ["O", 0.358, 0.8957, 0.663], ["O", 0.8299, 0.2181, 0.6984], ["B", 0.996, 0.2939, 0.7624], ["O", 0.1915, 0.1017, 0.8129], ["O", 0.5008, 0.1591, 0.9245], ["B", 0.8421, 0.4899, 0.7189], ["O", 0.6672, 0.7583, 0.8736], ["B", 0.4171, 0.6901, 0.7722], ["O", 0.4704, 0.9862, 0.6209], ["O", 0.5204, 0.3426, 0.7504], ["B", 0.6961, 0.1711, 0.6894], ["O", 0.7182, 0.8227, 0.9635], ["B", 0.9808, 0.8301, 0.6862], ["B", 0.0686, 0.7188, 0.8988], ["Ta", 0.6497, 0.1077, 0.8489], ["O", 0.6195, 0.3334, 0.8439], ["O", 0.5319, 0.9695, 0.9621], ["B", 0.2254, 0.9708, 0.7573], ["O", 0.8606, 0.3426, 0.9097], ["B", 0.3837, 0.6959, 0.72], ["O", 0.2175, 0.2905, 0.7217], ["B", 0.346, 0.9153, 0.6345], ["B", 0.1983, 0.9839, 0.81], ["B", 0.1594, 0.4886, 0.9621], ["Ta", 0.0165, 0.3669, 0.821], ["B", 0.5302, 0.2037, 0.8986], ["O", 0.5113, 0.7222, 0.6606], ["O", 0.1969, 0.6525, 0.6692], ["O", 0.9301, 0.3089, 0.7843], ["O", 0.3054, 0.3955, 0.6626], ["Ta", 0.4215, 0.5964, 0.9334], ["O", 0.6617, 0.1714, 0.6626], ["O", 0.3566, 0.6707, 0.6209], ["O", 0.1889, 0.3351, 0.6208], ["O", 0.9808, 0.0145, 0.6217], ["Ta", 0.3717, 0.4138, 0.6975], ["O", 0.0108, 0.231, 0.9137], ["B", 0.8503, 0.8491, 0.9603], ["O", 0.1998, 0.916, 0.8339], ["O", 0.5523, 0.7813, 0.834], ["Ta", 0.0089, 0.5814, 0.6617], ["O", 0.7381, 0.9359, 0.6645], ["O", 0.483, 0.5295, 0.9621], ["O", 0.3956, 0.5581, 0.777], ["O", 0.9565, 0.3876, 0.6631], ["O", 0.1216, 0.7986, 0.9631], ["O", 0.0104, 0.2143, 0.6734], ["O", 0.1181, 0.9254, 0.739], ["O", 0.8429, 0.516, 0.747], ["B", 0.6004, 0.6181, 0.8801], ["O", 0.1279, 0.8177, 0.8783], ["B", 0.1009, 0.8174, 0.8506], ["O", 0.375, 0.1744, 0.9622], ["B", 0.7498, 0.6258, 0.6457], ["O", 0.7023, 0.4066, 0.7073], ["O", 0.0207, 0.1839, 0.7554], ["O", 0.6298, 0.3009, 0.9619], ["O", 0.3627, 0.7838, 0.7039], ["O", 0.9074, 0.7487, 0.7605], ["B", 0.481, 0.7247, 0.633], ["B", 0.3088, 0.7777, 0.678], ["B", 0.6412, 0.8378, 0.8564], ["O", 0.0107, 0.757, 0.668], ["O", 0.531, 0.9805, 0.8219], ["O", 0.5558, 0.1243, 0.8796], ["O", 0.8464, 0.1945, 0.9662], ["O", 0.6804, 0.5635, 0.7698], ["O", 0.7587, 0.5283, 0.6641], ["O", 0.9704, 0.7221, 0.8403], ["B", 0.2944, 0.4593, 0.7937], ["O", 0.4332, 0.782, 0.7932], ["O", 0.1655, 0.3691, 0.9644], ["Ta", 0.9272, 0.0388, 0.6564], ["O", 0.6845, 0.2942, 0.6219], ["B", 0.5946, 0.422, 0.7724], ["O", 0.2898, 0.6173, 0.9631], ["B", 0.669, 0.4107, 0.8191], ["B", 0.5012, 0.2166, 0.9505], ["O", 0.6767, 0.0141, 0.9218], ["O", 0.5263, 0.5754, 0.904], ["O", 0.7995, 0.1544, 0.6251]]}, "structure_after_r2scan": {"lattice_angstrom": [[9.567, 5.524, 0.0], [-9.567, 5.524, 0.0], [0.0, 0.0, 47.995]], "sites_fractional": [["Ga", 0.9989, 0.5084, 0.5868], ["Ga", 0.1705, 0.835, 0.5864], ["Ga", 0.997, 0.9994, 0.5836], ["Ga", 0.1678, 0.3364, 0.5839], ["Ga", 0.3342, 0.6678, 0.5831], ["Ga", 0.3334, 0.1667, 0.5778], ["Ga", 0.4954, 0.4985, 0.5855], ["Ga", 0.6612, 0.8307, 0.583], ["Ga", 0.4974, 0.9996, 0.5832], ["Ga", 0.6728, 0.3298, 0.5857], ["Ga", 0.8271, 0.6626, 0.5839], ["Ga", 0.8301, 0.1657, 0.5864], ["N", 0.1672, 0.6687, 0.5715], ["N", 0.3311, 0.0004, 0.5695], ["N", 0.1651, 0.1664, 0.5705], ["N", 0.3326, 0.5004, 0.5699], ["N", 0.4986, 0.8349, 0.5697], ["N", 0.5046, 0.3338, 0.5724], ["N", 0.6606, 0.6636, 0.5705], ["N", 0.8297, 0.9997, 0.5713], ["N", 0.6664, 0.163, 0.5705], ["N", 0.8316, 0.4987, 0.5709], ["N", 0.9995, 0.8317, 0.5729], ["N", 0.9977, 0.3361, 0.5735], ["Ga", 0.1665, 0.6666, 0.531], ["Ga", 0.333, 0.9983, 0.5294], ["Ga", 0.1653, 0.1668, 0.5296], ["Ga", 0.3337, 0.5006, 0.5302], ["Ga", 0.4998, 0.8335, 0.53], ["Ga", 0.5032, 0.3357, 0.5305], ["Ga", 0.6656, 0.6662, 0.5304], ["Ga", 0.8319, 0.0004, 0.5307], ["Ga", 0.6669, 0.1661, 0.5306], ["Ga", 0.8335, 0.4996, 0.5308], ["Ga", 0.0004, 0.8326, 0.5313], ["Ga", 0.9989, 0.3343, 0.5318], ["N", 0.0, 0.5, 0.5171], ["N", 0.1667, 0.8333, 0.5171], ["N", 0.0, 0.0, 0.5171], ["N", 0.1667, 0.3333, 0.5171], ["N", 0.3333, 0.6667, 0.5171], ["N", 0.3333, 0.1667, 0.5171], ["N", 0.5, 0.5, 0.5171], ["N", 0.6667, 0.8333, 0.5171], ["N", 0.5, 0.0, 0.5171], ["N", 0.6667, 0.3333, 0.5171], ["N", 0.8333, 0.6667, 0.5171], ["N", 0.8333, 0.1667, 0.5171], ["Ga", 0.0, 0.5, 0.4764], ["Ga", 0.1667, 0.8333, 0.4764], ["Ga", 0.0, 0.0, 0.4764], ["Ga", 0.1667, 0.3333, 0.4764], ["Ga", 0.3333, 0.6667, 0.4764], ["Ga", 0.3333, 0.1667, 0.4764], ["Ga", 0.5, 0.5, 0.4764], ["Ga", 0.6667, 0.8333, 0.4764], ["Ga", 0.5, 0.0, 0.4764], ["Ga", 0.6667, 0.3333, 0.4764], ["Ga", 0.8333, 0.6667, 0.4764], ["Ga", 0.8333, 0.1667, 0.4764], ["N", 0.1667, 0.6667, 0.463], ["N", 0.3333, 1.0, 0.463], ["N", 0.1667, 0.1667, 0.463], ["N", 0.3333, 0.5, 0.463], ["N", 0.5, 0.8333, 0.463], ["N", 0.5, 0.3333, 0.463], ["N", 0.6667, 0.6667, 0.463], ["N", 0.8333, 1.0, 0.463], ["N", 0.6667, 0.1667, 0.463], ["N", 0.8333, 0.5, 0.463], ["N", 0.0, 0.8333, 0.463], ["N", 1.0, 0.3333, 0.463], ["Ga", 0.1667, 0.6667, 0.4223], ["Ga", 0.3333, 1.0, 0.4223], ["Ga", 0.1667, 0.1667, 0.4223], ["Ga", 0.3333, 0.5, 0.4223], ["Ga", 0.5, 0.8333, 0.4223], ["Ga", 0.5, 0.3333, 0.4223], ["Ga", 0.6667, 0.6667, 0.4223], ["Ga", 0.8333, 1.0, 0.4223], ["Ga", 0.6667, 0.1667, 0.4223], ["Ga", 0.8333, 0.5, 0.4223], ["Ga", 0.0, 0.8333, 0.4223], ["Ga", 1.0, 0.3333, 0.4223], ["N", 0.0, 0.5, 0.4089], ["N", 0.1667, 0.8333, 0.4089], ["N", 0.0, 0.0, 0.4089], ["N", 0.1667, 0.3333, 0.4089], ["N", 0.3333, 0.6667, 0.4089], ["N", 0.3333, 0.1667, 0.4089], ["N", 0.5, 0.5, 0.4089], ["N", 0.6667, 0.8333, 0.4089], ["N", 0.5, 0.0, 0.4089], ["N", 0.6667, 0.3333, 0.4089], ["N", 0.8333, 0.6667, 0.4089], ["N", 0.8333, 0.1667, 0.4089], ["Ga", 0.0, 0.5, 0.3681], ["Ga", 0.1667, 0.8333, 0.3681], ["Ga", 0.0, 0.0, 0.3681], ["Ga", 0.1667, 0.3333, 0.3681], ["Ga", 0.3333, 0.6667, 0.3681], ["Ga", 0.3333, 0.1667, 0.3681], ["Ga", 0.5, 0.5, 0.3681], ["Ga", 0.6667, 0.8333, 0.3681], ["Ga", 0.5, 0.0, 0.3681], ["Ga", 0.6667, 0.3333, 0.3681], ["Ga", 0.8333, 0.6667, 0.3681], ["Ga", 0.8333, 0.1667, 0.3681], ["N", 0.1667, 0.6667, 0.3548], ["N", 0.3333, 1.0, 0.3548], ["N", 0.1667, 0.1667, 0.3548], ["N", 0.3333, 0.5, 0.3548], ["N", 0.5, 0.8333, 0.3548], ["N", 0.5, 0.3333, 0.3548], ["N", 0.6667, 0.6667, 0.3548], ["N", 0.8333, 1.0, 0.3548], ["N", 0.6667, 0.1667, 0.3548], ["N", 0.8333, 0.5, 0.3548], ["N", 0.0, 0.8333, 0.3548], ["N", 1.0, 0.3333, 0.3548], ["H", 0.3333, 1.0, 0.3336], ["H", 0.1667, 0.1667, 0.3336], ["H", 0.3333, 0.5, 0.3336], ["H", 0.5, 0.8333, 0.3336], ["H", 0.6667, 0.6667, 0.3336], ["H", 0.6667, 0.1667, 0.3336], ["H", 0.8333, 0.5, 0.3336], ["H", 0.0, 0.8333, 0.3336], ["H", 1.0, 0.3333, 0.3336], ["Ga", 0.0053, 0.4982, 0.9982], ["Ga", 0.1623, 0.83, 0.0001], ["Ga", 0.003, 0.0051, 0.0007], ["Ga", 0.1674, 0.335, 0.0013], ["Ga", 0.3298, 0.6619, 0.0024], ["Ga", 0.3415, 0.1702, 0.9986], ["Ga", 0.4989, 0.5046, 0.999], ["Ga", 0.6723, 0.8352, 0.0006], ["Ga", 0.501, 0.9957, 0.9995], ["Ga", 0.6655, 0.3294, 0.9999], ["Ga", 0.8381, 0.6714, 0.0005], ["Ga", 0.8339, 0.1688, 0.004], ["N", 0.1647, 0.6661, 0.014], ["N", 0.3333, 0.9979, 0.012], ["N", 0.1729, 0.1687, 0.0121], ["N", 0.3356, 0.4992, 0.0151], ["N", 0.5016, 0.8291, 0.0128], ["N", 0.5044, 0.3401, 0.0128], ["N", 0.6693, 0.6654, 0.0132], ["N", 0.8355, 0.0023, 0.0148], ["N", 0.6617, 0.1637, 0.0147], ["N", 0.8367, 0.5004, 0.0105], ["N", 0.0007, 0.8366, 0.0146], ["N", 0.0016, 0.3355, 0.0151], ["Ga", 0.1658, 0.6664, 0.0542], ["Ga", 0.3332, 0.9996, 0.0532], ["Ga", 0.1679, 0.1671, 0.0536], ["Ga", 0.334, 0.4998, 0.0548], ["Ga", 0.5005, 0.833, 0.054], ["Ga", 0.5005, 0.3349, 0.0536], ["Ga", 0.6665, 0.6659, 0.0539], ["Ga", 0.8337, 0.9999, 0.0548], ["Ga", 0.6652, 0.166, 0.0547], ["Ga", 0.8343, 0.5001, 0.0532], ["Ga", 0.0003, 0.8339, 0.0545], ["Ga", 0.0009, 0.3346, 0.0548], ["N", 0.0, 0.5, 0.0674], ["N", 0.1667, 0.8333, 0.0674], ["N", 0.0, 0.0, 0.0674], ["N", 0.1667, 0.3333, 0.0674], ["N", 0.3333, 0.6667, 0.0674], ["N", 0.3333, 0.1667, 0.0674], ["N", 0.5, 0.5, 0.0674], ["N", 0.6667, 0.8333, 0.0674], ["N", 0.5, 0.0, 0.0674], ["N", 0.6667, 0.3333, 0.0674], ["N", 0.8333, 0.6667, 0.0674], ["N", 0.8333, 0.1667, 0.0674], ["Ga", 0.0, 0.5, 0.1082], ["Ga", 0.1667, 0.8333, 0.1082], ["Ga", 0.0, 0.0, 0.1082], ["Ga", 0.1667, 0.3333, 0.1082], ["Ga", 0.3333, 0.6667, 0.1082], ["Ga", 0.3333, 0.1667, 0.1082], ["Ga", 0.5, 0.5, 0.1082], ["Ga", 0.6667, 0.8333, 0.1082], ["Ga", 0.5, 0.0, 0.1082], ["Ga", 0.6667, 0.3333, 0.1082], ["Ga", 0.8333, 0.6667, 0.1082], ["Ga", 0.8333, 0.1667, 0.1082], ["N", 0.1667, 0.6667, 0.1216], ["N", 0.3333, 1.0, 0.1216], ["N", 0.1667, 0.1667, 0.1216], ["N", 0.3333, 0.5, 0.1216], ["N", 0.5, 0.8333, 0.1216], ["N", 0.5, 0.3333, 0.1216], ["N", 0.6667, 0.6667, 0.1216], ["N", 0.8333, 1.0, 0.1216], ["N", 0.6667, 0.1667, 0.1216], ["N", 0.8333, 0.5, 0.1216], ["N", 0.0, 0.8333, 0.1216], ["N", 1.0, 0.3333, 0.1216], ["Ga", 0.1667, 0.6667, 0.1623], ["Ga", 0.3333, 1.0, 0.1623], ["Ga", 0.1667, 0.1667, 0.1623], ["Ga", 0.3333, 0.5, 0.1623], ["Ga", 0.5, 0.8333, 0.1623], ["Ga", 0.5, 0.3333, 0.1623], ["Ga", 0.6667, 0.6667, 0.1623], ["Ga", 0.8333, 1.0, 0.1623], ["Ga", 0.6667, 0.1667, 0.1623], ["Ga", 0.8333, 0.5, 0.1623], ["Ga", 0.0, 0.8333, 0.1623], ["Ga", 1.0, 0.3333, 0.1623], ["N", 0.0, 0.5, 0.1757], ["N", 0.1667, 0.8333, 0.1757], ["N", 0.0, 0.0, 0.1757], ["N", 0.1667, 0.3333, 0.1757], ["N", 0.3333, 0.6667, 0.1757], ["N", 0.3333, 0.1667, 0.1757], ["N", 0.5, 0.5, 0.1757], ["N", 0.6667, 0.8333, 0.1757], ["N", 0.5, 0.0, 0.1757], ["N", 0.6667, 0.3333, 0.1757], ["N", 0.8333, 0.6667, 0.1757], ["N", 0.8333, 0.1667, 0.1757], ["Ga", 0.0, 0.5, 0.2165], ["Ga", 0.1667, 0.8333, 0.2165], ["Ga", 0.0, 0.0, 0.2165], ["Ga", 0.1667, 0.3333, 0.2165], ["Ga", 0.3333, 0.6667, 0.2165], ["Ga", 0.3333, 0.1667, 0.2165], ["Ga", 0.5, 0.5, 0.2165], ["Ga", 0.6667, 0.8333, 0.2165], ["Ga", 0.5, 0.0, 0.2165], ["Ga", 0.6667, 0.3333, 0.2165], ["Ga", 0.8333, 0.6667, 0.2165], ["Ga", 0.8333, 0.1667, 0.2165], ["N", 0.1667, 0.6667, 0.2298], ["N", 0.3333, 1.0, 0.2298], ["N", 0.1667, 0.1667, 0.2298], ["N", 0.3333, 0.5, 0.2298], ["N", 0.5, 0.8333, 0.2298], ["N", 0.5, 0.3333, 0.2298], ["N", 0.6667, 0.6667, 0.2298], ["N", 0.8333, 1.0, 0.2298], ["N", 0.6667, 0.1667, 0.2298], ["N", 0.8333, 0.5, 0.2298], ["N", 0.0, 0.8333, 0.2298], ["N", 1.0, 0.3333, 0.2298], ["H", 0.3333, 1.0, 0.251], ["H", 0.1667, 0.1667, 0.251], ["H", 0.3333, 0.5, 0.251], ["H", 0.5, 0.8333, 0.251], ["H", 0.6667, 0.6667, 0.251], ["H", 0.6667, 0.1667, 0.251], ["H", 0.8333, 0.5, 0.251], ["H", 0.0, 0.8333, 0.251], ["H", 1.0, 0.3333, 0.251], ["O", 0.5355, 0.3553, 0.889], ["O", 0.2091, 0.9595, 0.7862], ["O", 0.601, 0.5573, 0.8612], ["O", 0.0049, 0.9789, 0.6763], ["B", 0.1959, 0.2645, 0.813], ["O", 0.7311, 0.7312, 0.6591], ["B", 0.9965, 0.8425, 0.7365], ["O", 0.3677, 0.0725, 0.7489], ["O", 0.5709, 0.5127, 0.6919], ["O", 0.0303, 0.4802, 0.9595], ["B", 0.9372, 0.6423, 0.8298], ["O", 0.1119, 0.4423, 0.7441], ["Ta", 0.4943, 0.2181, 0.7263], ["O", 0.0026, 0.5744, 0.6223], ["Ta", 0.7705, 0.2193, 0.9333], ["O", 0.0741, 0.643, 0.9003], ["O", 0.2213, 0.8756, 0.6227], ["O", 0.8299, 0.2788, 0.8349], ["Ta", 0.0224, 0.4507, 0.9052], ["B", 0.9393, 0.2982, 0.6802], ["O", 0.315, 0.387, 0.8048], ["O", 0.9713, 0.9777, 0.963], ["O", 0.447, 0.4614, 0.6225], ["O", 0.6176, 0.8004, 0.6208], ["O", 0.0102, 0.7974, 0.9204], ["B", 0.6797, 0.4919, 0.6875], ["O", 0.2321, 0.5417, 0.8177], ["O", 0.4888, 0.7964, 0.932], ["B", 0.5474, 0.9365, 0.9393], ["O", 0.9352, 0.8061, 0.7111], ["B", 0.1371, 0.3296, 0.7408], ["O", 0.869, 0.7329, 0.9606], ["B", 0.7279, 0.2129, 0.6365], ["O", 0.2055, 0.5, 0.923], ["O", 0.0519, 0.4178, 0.8692], ["B", 0.5022, 0.8873, 0.8136], ["O", 0.38, 0.5891, 0.7101], ["O", 0.7699, 0.6239, 0.6194], ["O", 0.3973, 0.2504, 0.7001], ["O", 0.6964, 0.0051, 0.8594], ["O", 0.8078, 0.5758, 0.8172], ["B", 0.5909, 0.4304, 0.8653], ["O", 0.4407, 0.76, 0.7455], ["O", 0.601, 0.389, 0.7977], ["O", 0.9586, 0.5639, 0.7026], ["O", 0.0111, 0.5762, 0.832], ["O", 0.598, 0.1444, 0.7104], ["B", 0.66, 0.8043, 0.6546], ["O", 0.088, 0.2699, 0.8254], ["B", 0.0072, 0.7767, 0.9483], ["B", 0.3169, 0.4022, 0.6336], ["B", 0.8207, 0.6344, 0.7583], ["O", 0.363, 0.911, 0.6629], ["O", 0.8365, 0.2411, 0.7004], ["B", 0.0345, 0.3583, 0.7668], ["O", 0.1936, 0.1436, 0.807], ["O", 0.5191, 0.1888, 0.9221], ["B", 0.8505, 0.5093, 0.7192], ["O", 0.6255, 0.7746, 0.8739], ["B", 0.4254, 0.7265, 0.7726], ["O", 0.475, 0.9942, 0.6205], ["O", 0.5286, 0.3633, 0.7516], ["B", 0.7028, 0.1863, 0.6906], ["O", 0.7185, 0.8337, 0.9635], ["B", 0.985, 0.8512, 0.6844], ["B", 0.074, 0.7656, 0.8995], ["Ta", 0.6603, 0.1435, 0.8469], ["O", 0.6425, 0.3812, 0.8447], ["O", 0.5042, 0.9772, 0.9619], ["B", 0.2328, 0.9918, 0.7586], ["O", 0.8267, 0.3944, 0.9129], ["B", 0.3923, 0.7123, 0.7194], ["O", 0.2239, 0.3146, 0.7239], ["B", 0.3505, 0.9254, 0.6343], ["B", 0.202, 0.0266, 0.8095], ["B", 0.1568, 0.4784, 0.9566], ["Ta", 0.0395, 0.4173, 0.8277], ["B", 0.5356, 0.2359, 0.8958], ["O", 0.5128, 0.7359, 0.6608], ["O", 0.1997, 0.669, 0.6687], ["O", 0.98, 0.3879, 0.7886], ["O", 0.3076, 0.4011, 0.6629], ["Ta", 0.4077, 0.604, 0.9346], ["O", 0.6734, 0.1769, 0.6632], ["O", 0.3576, 0.675, 0.6208], ["O", 0.191, 0.334, 0.6211], ["O", 0.98, 0.0249, 0.6204], ["Ta", 0.3747, 0.4263, 0.698], ["O", 0.9373, 0.2511, 0.9168], ["B", 0.8491, 0.8569, 0.9605], ["O", 0.2081, 0.9775, 0.8356], ["O", 0.5325, 0.8123, 0.8325], ["Ta", 0.0117, 0.5977, 0.6612], ["O", 0.7424, 0.9457, 0.6633], ["O", 0.4858, 0.5422, 0.9611], ["O", 0.4043, 0.6009, 0.7821], ["O", 0.958, 0.4035, 0.6639], ["O", 0.1147, 0.7918, 0.9633], ["O", 0.0122, 0.2312, 0.6742], ["O", 0.133, 0.9454, 0.7385], ["O", 0.8513, 0.537, 0.7472], ["B", 0.5648, 0.6335, 0.8783], ["O", 0.1367, 0.8587, 0.8782], ["B", 0.1109, 0.8684, 0.8508], ["O", 0.3874, 0.1887, 0.9615], ["B", 0.7508, 0.6345, 0.6461], ["O", 0.7097, 0.4219, 0.7081], ["O", 0.0515, 0.2413, 0.7622], ["O", 0.6449, 0.2916, 0.9611], ["O", 0.3652, 0.7974, 0.7038], ["O", 0.9191, 0.7725, 0.7593], ["B", 0.4818, 0.7316, 0.6331], ["B", 0.3118, 0.7924, 0.6779], ["B", 0.6184, 0.8617, 0.8554], ["O", 0.0103, 0.7717, 0.6667], ["O", 0.542, 0.0269, 0.819], ["O", 0.5574, 0.1579, 0.8763], ["O", 0.8189, 0.184, 0.9672], ["O", 0.6903, 0.59, 0.7685], ["O", 0.7623, 0.5377, 0.6643], ["O", 0.9845, 0.7747, 0.8389], ["B", 0.3185, 0.5126, 0.8024], ["O", 0.4383, 0.8331, 0.7896], ["O", 0.1639, 0.3615, 0.9644], ["Ta", 0.9275, 0.0618, 0.6541], ["O", 0.6994, 0.3001, 0.6219], ["B", 0.6065, 0.4493, 0.7725], ["O", 0.2817, 0.6147, 0.9654], ["B", 0.6883, 0.4546, 0.8195], ["B", 0.5093, 0.2251, 0.9495], ["O", 0.6453, 0.0331, 0.9213], ["O", 0.4767, 0.5756, 0.9002], ["O", 0.8131, 0.1605, 0.6259]]}, "definitions": "The barrier for holes is the channel's valence edge less the insulator's, and that for electrons is the insulator's conduction edge less the channel's. By our own rule, the glass's valence edge passes over one filled level for every 20 anions, which in oxides usually puts it 0.2 to 0.7 eV under the highest, and with nitrogen can put it further. Its conduction edge passes over up to as many empty levels that are spread over fewer than ten atoms.", "run_times": ["r²SCAN and HSE06 on the channel's crystal (4 atoms): 11 s on 16 vCPUs (Intel Xeon).", "melt, quench and vibrations of the glass with PET-MAD, 6 runs (119 atoms): 3,123 to 4,122 s each on 4 vCPUs (AMD EPYC).", "r²SCAN relaxation of the glass in the DFT code, 6 runs (119 atoms): 272 to 992 s each on 16 vCPUs (AMD EPYC, Intel Xeon).", "levels of the glass in the DFT code, once with HSE06 and twice with dielectric-dependent PBE0, 6 runs (119 atoms): 239 to 774 s each on 16 vCPUs (AMD EPYC, Intel Xeon).", "melt and quench of the insulator on the channel with PET-MAD, 10 runs (301 atoms): 1,010 to 2,274 s each on 16 vCPUs (AMD EPYC, Intel Xeon).", "r²SCAN relaxation of the stack in the DFT code, 10 runs (391 atoms): 358 to 926 s each on 16 vCPUs (AMD EPYC, Intel Xeon)."]}